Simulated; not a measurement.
{"step": "MoOF4* → MoOF3* + F*", "covered_by": "Si*, 12 in the cell, or 10.7 a nm²", "face": "Mo(110)", "about": "Part of a network of reactions for the thermal atomic layer deposition of Mo on itself. The slab was cut from the crystal at rev-vdW-DF2's lattice (a = 3.149 Å), and is 6.7 Å thick, with its lowest 50% of atoms held. In rev-vdW-DF2's tests of this slab with Cl, CO and an adatom, a finer k-mesh than the energies' moved an energy of adsorption by up to 0.03 eV (1.5%), a wider cell (where the site was the same) by 0.02 eV (0.8%), and more held layers by 0.02 eV (0.9%), where the percentages are of those energies' mean size. ", "method": "Plane-wave PAW DFT in our DFT code. rev-vdW-DF2 made the structures and vibrations, from starts that learned potentials proposed, and r²SCAN+rVV10, optB88-vdW and RPBE are single points on those structures. optB88-vdW is close kin to rev-vdW-DF2, so their agreement shows little. RPBE has no dispersion, so it binds large fragments too weakly, to the slab and to each other. A star marks what is adsorbed. Energies are electronic, with no zero-point energy unless they say so. PET-MAD ran with D3 dispersion. The slab is Mo64, with its lowest 32 atoms held, in a cell of 1.12 nm² by 27.5 Å, with a dipole correction. Its k-mesh is 2×2 shifted for structures and 3×3 for energies, which are extrapolated from a Gaussian smearing of 0.2 eV. Each energy had a search for lower electronic states. rev-vdW-DF2's also tested for a magnet, and the other methods have spin only where it found one. In a bond or a structure the slab's atoms are marked (s) and the layer's (l), and z is from the slab's highest atom under the layer alone. Atoms count as bonded within 1.22 times the sum of their covalent radii plus 0.1 Å, and hollows of different stacking aren't told apart. Wavenumbers are with the slab held still, so by the reduced mass the stretch of a bond to one of its atoms is too low, by up to about half where that atom is much the lighter. The layer is held still too, so the stretch of a heavy atom's bond to one of its light atoms can be several times too low. The layer serves as the surface. Its atoms stay near their places in the lowest arrangement found in which all touch the slab, and none of the slab's moves by over about 1.8 Å. Each energy is taken against that layer alone. Whatever the equation names is added to the whole layer. Whether such a layer would form, or last at a process's temperature, isn't tested here. Each reactant and product is at its lowest found, in a cell of its own with the whole layer. But MoOF4* was sought by landing the free molecule, so a lower form may lie behind a barrier. A path may pass through such a form, and the values still count from the given one.", "the_layer_alone_in_rev-vdW-DF2": {"copies_by_their_bonds": {"Si to 4 Mo": 8, "Si to 3 Mo": 4}, "contacts_of_bonding_length_between_copies": {"Si–Si": 12}}, "search": "The learned potential PET-MAD began 18 scans and 40 guesses with the bonds half made, and refined the lowest. DFT tried 3 of its lowest paths, and a lower one may exist. Moves between sites are taken to be faster than the step.", "known_errors": ["Against 15 barriers of small molecules on Ru, Rh, Ir and NiAl, derived from measurements (three are those of functionals that match molecular beams, one of them RPBE), the mean absolute error was 0.41 eV (46% of the mean size) in rev-vdW-DF2, 0.50 (55%) in r²SCAN+rVV10, 0.35 (39%) in optB88-vdW and 0.16 (18%) in RPBE. On average rev-vdW-DF2 put the 7 from the gas 0.56 eV (77%) too low, the 5 splittings on the surface 0.29 eV (31%) too low and the 3 recombinations 0.28 eV (22%) too high. In rev-vdW-DF2, 29 differences between them of over 0.2 eV (0.87 on average) were 58% off, and 86% had the right sign. So rev-vdW-DF2 missed our pass mark (0.2 eV and 25%, with differences under 50% off and 85% right in sign). RPBE met it. Trends between faces are barely tested. No measured case had a halogen, a precursor or a large ligand, or was on Mo or a silicide.", "In all 26 whole reactions that were checked against tabulated enthalpies (of metal halides, carbonyls and RuO₄), all four methods put the way from the gaseous precursor to the film too far uphill, by a mean 1.6 to 1.9 eV a molecule (47% to 57% of the mean size). Their spread doesn't show this error, and how it's shared among the steps is unknown.", "That check is of clean faces. Among spectators only two values were checked, water's binding among O on Ru and CO's barrier to burning among O on Rh (with 0.44 of a layer, against the measured 0.5), and the mean absolute error was 0.18 eV (20% of the mean size) in rev-vdW-DF2, 0.33 (37%) in r²SCAN+rVV10, 0.18 (21%) in optB88-vdW and 0.27 (30%) in RPBE. These are too few for a pass.", "A lower arrangement may exist. A fragment that is no step's reactant has seldom had such a start.", "Of 161 random states and tops on covered faces, a search twice as long from another seed found one lower by over 0.1 eV for 29 (18%), by 1.12 eV at most, and only a higher one for 25. It found one for 1 of the 2 that had none.", "In 14 random cases with no spin in the narrower cells, VASP's r²SCAN+rVV10 gave the saddles' heights over their two ends within 0.008 eV of this program's on average (1.0% of their mean size), and 0.04 eV at worst."], "outcome": "The top is a saddle that was converged on DFT's forces, with a negative curvature along its mode. DFT relaxations from its two sides gave the structures before and after it. Those could stop at 0.05 eV/Å, so either may be a shelf and no true minimum.", "top_above_the_reactants_eV": {"covered": {"rev-vdW-DF2": 0.06, "r²SCAN+rVV10": 0.15, "optB88-vdW": 0.08, "RPBE": 0.14, "range": "0.09 eV, 84% of their mean size (0.09 eV without RPBE)"}, "clean": {"rev-vdW-DF2": 0.18, "r²SCAN+rVV10": 0.09, "optB88-vdW": 0.17, "RPBE": 0.37}}, "top_above_the_free_molecule_eV": {"covered": {"rev-vdW-DF2": -0.76, "r²SCAN+rVV10": -1.06, "optB88-vdW": -0.89, "RPBE": -0.09, "range": "0.97 eV, 139% of their mean size (0.30 eV without RPBE)", "signs": "agree"}, "clean": {"rev-vdW-DF2": -3.43, "r²SCAN+rVV10": -4.1, "optB88-vdW": -3.53, "RPBE": -1.64}}, "rise_of_the_top_from_the_clean_face_eV": {"rev-vdW-DF2": 2.67, "r²SCAN+rVV10": 3.04, "optB88-vdW": 2.65, "RPBE": 1.55, "range": "1.49 eV, 60% of their mean size (0.39 eV without RPBE)", "signs": "agree"}, "rates": {"about": "By transition-state theory, at kT/h over the highest in free energy of the top and the two sides, with no tunnelling, diffusion or count of equivalent paths. Where two fragments meet, a constant is per site, and is to be multiplied by both coverages. The adsorbate's atoms vibrate harmonically on a rigid slab, with imaginary modes and those under 50 cm⁻¹ raised to that, which understates the entropy of what is loosely bound. They leave out the layer's own vibrations and the entropy of its arrangements. The products apart have no energy here, so no rise to them is counted.", "°C": [200, 300, 400], "forward": {"rev-vdW-DF2_zero_point_change_to_the_top_eV": 0.0, "rev-vdW-DF2_prefactor_over_the_top_at_300_°C_per_s": "8.2e+11", "log10_rate_constant_per_s": {"rev-vdW-DF2": [11.3, 11.4, 11.5], "r²SCAN+rVV10": [10.3, 10.6, 10.8], "optB88-vdW": [11.1, 11.3, 11.4], "RPBE": [10.4, 10.7, 10.9], "range": [1.0, 0.8, 0.7], "range_without_RPBE": [1.0, 0.8, 0.7]}}, "from_the_gas": {"about": "Of an ideal gas that is trapped at every collision, and then either leaves or takes this step, on 15 sites a nm².", "collisions_per_site_and_s_at_10_Pa": [5900.0, 5400.0, 4900.0], "log10_chance_per_collision": {"rev-vdW-DF2": [0.0, 0.0, 0.0], "r²SCAN+rVV10": [0.0, 0.0, 0.0], "optB88-vdW": [0.0, 0.0, 0.0], "RPBE": [-3.4, -3.4, -3.4], "range": [3.4, 3.4, 3.4], "range_without_RPBE": [0.0, 0.0, 0.0]}}}, "in_rev-vdW-DF2": {"apart": {"MoOF4*": "F to 1 Si"}, "along_the_path": {"before": {"eV_against_the_top_on_the_structures_mesh": -0.05, "parting_Mo1–F4_Å": 2.23, "bonded": "F to 1 Si"}, "top": {"eV_against_the_top_on_the_structures_mesh": 0.0, "parting_Mo1–F4_Å": 2.38, "bonded": "Mo to 1 Si; F to 1 Si"}, "after": {"eV_against_the_top_on_the_structures_mesh": -0.55, "parting_Mo1–F4_Å": 4.34, "bonded": "Mo to 2 Si; F to 1 Si"}}, "at_the_top": {"bonds_to_the_slab_Å": {"Mo1–Si(l)": [2.96], "F4–Si(l)": [1.67]}, "own_bonds_Å": {"Mo1–F2": 1.85, "Mo1–F3": 1.89, "Mo1–F4": 2.38, "Mo1–F5": 1.89, "Mo1–O6": 1.67}, "bader_charge_e": -0.83, "bader_charges_e": {"Mo1": 2.52, "F2": -0.56, "F3": -0.63, "F4": -0.88, "F5": -0.62, "O6": -0.67}, "work_function_eV": {"the_layer_alone": 5.19, "with_it": 5.74}, "moment_of_the_cell_μB": 0.52, "wavenumbers_cm-1": "16i 14 50 64 104 110 159 177 184 199 217 247 268 520 558 629 673 995", "structure_Å": "Mo1 0.00 0.00 4.81; F2 -1.18 1.09 5.72; F3 -1.39 -1.03 4.04; F4 1.29 -1.42 3.40; F5 1.31 1.36 4.76; O6 0.69 -1.05 5.91; Si(l) -0.12 1.17 2.09; Si(l) 1.34 -1.64 1.74"}}, "notes": ["MoOF4* is bound differently on the clean face (Mo to 4 Mo; F to 1 Mo (×3); O to 3 Mo), so the two faces' values are of unlike states.", "MoOF4* is taken as it lands from the gas, with no full bond from its Mo to the slab. A form with one may be much lower, and may be the one in which it lands on another face.", "The two faces' tops are bound in unlike ways, so their difference includes a change of path."], "doubts": ["Some of these results are doubtful; see the notes after them."], "notes_on_the_results": {"doubts": ["On PET-MAD 55 of 112 starts of MoOF4* on the clean face broke up, so it may split as it lands. Its state is only the lowest that stayed whole."]}, "run_times": ["a search for a fragment's layers with the learned potential PET-MAD (89 atoms): 1,412 s on 16 vCPUs (AMD EPYC).", "anneals by molecular dynamics, and relaxations with a learned potential, and not DFT (76 atoms): 113 s on one shared H100.", "relaxations with a learned potential, and not DFT (76 atoms): 1 s on one shared H100.", "rev-vdW-DF2 relaxation of a slab in our DFT code, 5 runs (76 atoms): 47 to 249 s each on 16 vCPUs (AMD EPYC, Intel Xeon).", "rev-vdW-DF2 single point on a slab in our DFT code, with a search for lower electronic states, 4 runs (76 to 82 atoms): 39 to 566 s each on 16 vCPUs (AMD EPYC).", "a search for a fragment's poses with the learned potential PET-MAD (82 atoms): 642 s on 16 vCPUs (Intel Xeon).", "a search for a step's saddles with the learned potential PET-MAD (82 atoms): 1,176 s on 16 vCPUs (AMD EPYC).", "rev-vdW-DF2 search for a saddle and its ends in our DFT code, with the learned potential PET-MAD choosing the steps (82 atoms): 8,340 s on 16 vCPUs (Intel Xeon).", "r²SCAN+rVV10 single point on a slab in our DFT code, with a search for lower electronic states, 2 runs (76 to 82 atoms): 149 to 825 s each on 16 vCPUs (AMD EPYC, Intel Xeon).", "optB88-vdW single point on a slab in our DFT code, with a search for lower electronic states, 2 runs (76 to 82 atoms): 47 to 397 s each on 16 vCPUs (AMD EPYC).", "RPBE single point on a slab in our DFT code, with a search for lower electronic states, 2 runs (76 to 82 atoms): 33 to 431 s each on 16 vCPUs (AMD EPYC).", "rev-vdW-DF2 force constants of an adsorbate by finite differences in our DFT code (82 atoms): 2,564 s on 16 vCPUs (Intel Xeon)."]}